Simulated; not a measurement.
{"formula": "Cu4InSb", "space_group": "F-43m", "property": "relaxed structure and formation energy", "method": {"name": "r²SCAN", "program": "dft", "known_error": "On alloys and other crystals with few anions or none in our tests, it missed measured formation enthalpies by 0.05 eV per atom and volumes by 1.5% on average. Its competing phases and elements may have used any of our builds. Put on one zero, their energies agreed within 0.13 meV per atom in nine of ten, but about one magnetic run in fifty ended in another state."}, "notes": ["A learned potential took the relaxation's first steps, and DFT finished it. No distortion of lower symmetry was looked for, except any that an order of spins or orbitals brings, so the crystal may be unstable against one.", "The values with spin–orbit coupling rest on a further run, with no atom moved. All the others leave it out.", "The hull is built from a list of measured and predicted phases of these elements, in the same method. Most of those were relaxed by a learned potential and then loosely by DFT, which in a few left the potential's cell as it was.", "In our tests the cohesive energies of 22 transition metals missed by 0.4 eV per atom on average, and a compound carries its elements' errors in proportion.", "The states at the Fermi level are averaged over about 0.1 eV.", "The formation energy is relative to fcc Cu, tetragonal In and rhombohedral Sb.", "Our list of phases has no other structure of this formula, so none was compared."], "structure": {"cell": {"a": 7.169}, "sites": [["Cu", "16e", 0.6253, 0.6253, 0.6253], ["In", "4a", 0, 0, 0], ["Sb", "4c", 0.25, 0.25, 0.25]], "relaxed_in": "r²SCAN", "before_relaxation": {"source": "a calculated one from the Alexandria database", "space_group": "F-43m", "cell": {"a": 7.264}, "sites": [["Cu", "16e", 0.6251, 0.6251, 0.6251], ["In", "4a", 0, 0, 0], ["Sb", "4c", 0.25, 0.25, 0.25]]}}, "values": {"formation_energy_eV_per_atom": 0.09, "energy_above_hull_meV_per_atom": 173, "cohesive_energy_eV_per_atom": 3.33, "band_gap_eV": 0.0, "states_at_fermi_level_per_eV_per_atom": 0.32, "unenhanced_sommerfeld_coefficient_mJ_per_K2_per_mol_of_atoms": 0.76, "density_g_per_cm3": 8.85, "volume_Å3_per_atom": 15.35, "magnetic_order": "none", "formation_energy_with_spin_orbit_eV_per_atom": 0.092, "band_gap_with_spin_orbit_eV": 0.0, "states_at_fermi_level_with_spin_orbit_per_eV_per_atom": 0.33, "dimensions_of_bonding": 3, "is_polar": false, "nearest_neighbours_Å": {"Cu–Cu": 2.53, "Cu–In": 2.97, "Cu–Sb": 2.97}, "neighbours": {"Cu": "6 Cu (3 at 2.53 and 3 at 2.54 Å), 3 In at 2.97 Å and 3 Sb at 2.97 Å [icosahedron]", "In": "12 Cu at 2.97 Å and 4 Sb at 3.10 Å", "Sb": "12 Cu at 2.97 Å and 4 In at 3.10 Å"}, "lowest_mixture_of_other_formulas": [{"formula": "Cu", "share_of_atoms": 0.667}, {"formula": "InSb", "space_group": "F-43m", "share_of_atoms": 0.333, "formation_energy_eV_per_atom": -0.249, "structure_is_from": "the Materials Project"}], "energy_above_that_mixture_meV_per_atom": 173}, "notes_on_the_results": {"notes": ["No lower state came from starting with parallel spins."]}, "run_times": {"relaxation_and_ground_state": ["The learned potential PET-MAD, first guess at the structure, which DFT may not use (6 atoms): 15 s on 4 vCPUs (Intel Xeon).", "r²SCAN single point, 5 runs (6 atoms): from 3 s (7×7×7 k-mesh, spin-polarised, light settings) to 4 s (1,024 k-points) on 4 vCPUs (AMD EPYC), summing to 17 s.", "r²SCAN relaxation, 2 runs (6 atoms): 4 s (432 k-points, 4 steps) and 5 s (6×6×6 k-mesh, 5 steps) on 4 vCPUs (AMD EPYC).", "r²SCAN single point with band energies (6 atoms, 8×8×8 k-mesh, bands at 96 k-points): 7 s on 4 vCPUs (AMD EPYC).", "r²SCAN single point with density of states (6 atoms, 6×6×6 k-mesh, 12×12×12 k-mesh for the density of states): 6 s on 4 vCPUs (AMD EPYC).", "r²SCAN+SOC single point with density of states (6 atoms, 6×6×6 k-mesh, 12×12×12 k-mesh for the density of states): 11 s on 16 vCPUs (Intel Xeon).", "Together these used 6.5 vCPU-minutes."]}}